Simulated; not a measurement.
{"formula": "Zn0.875Mg0.125GeP2", "space_group": "I-42d", "property": "random alloy", "of": {"alloy": "Zn1-xMgxGeP2", "x": 0.125}, "method": {"name": "r²SCAN on a special quasirandom cell of 128 atoms, at 0 K and without the entropy of mixing; the gap is HSE06's without spin–orbit coupling, self-consistent on one k-point, plus what a dense mesh adds in the end members, and with degenerate band edges averaged", "program": "The DFT code, and icet 4.0 for the arrangement", "known_error": "In our tests on 14 alloys of tetrahedral semiconductors, the gap (with spin–orbit coupling, where that was calculated) was on average 0.2 eV narrower than the measured one (mostly at low temperature); and six alloys' interaction parameters lay on average 0.03 eV from those fitted to phase diagrams, usually above."}, "notes": ["In our tests two codes' mixing energies differed by up to 1.3 meV per atom, which here would be 0.05 eV in the interaction parameter.", "The cell holds only 4 Mg atoms, so it is a rough stand-in for a random alloy, above all for the bowing.", "The distances are means over each shared site's 4 nearest atoms.", "The formation energy is relative to hcp Zn, hcp Mg, diamond Ge and black P (measured enthalpies usually start from red P or else from white P, which lies higher).", "Coordinates of k are in the reciprocal axes of the conventional cell."], "structure": {"cell": {"a": 5.48, "c": 10.742}, "sites": [[{"Zn": 0.875, "Mg": 0.125}, "4a", 0, 0, 0], ["Ge", "4b", 0, 0, 0.5], ["P", "8d", 0.2575, 0.25, 0.125]], "relaxed_in": "r²SCAN", "starting_structure": "one between the relaxed ZnGeP2 and MgGeP2, both begun in the structure of ZnGeP2, which is a measured one from the Crystallography Open Database"}, "values": {"band_gap_eV": 1.93, "band_gap_with_spin_orbit_eV": 1.92, "gap_type": "indirect", "valence_top_at": "Γ", "conduction_bottom_at": "near k = (0.14, 0, 1)", "least_direct_gap_eV": 2.05, "gaps_to_the_conduction_edge_at_other_points_eV": {"zone-boundary point k = (0.5, 0.5, 0)": 2.08}, "bowing_at_this_x_eV": -0.02, "end_members_gaps_in_this_structure_eV": {"ZnGeP2": 1.89, "MgGeP2": 2.11}, "mixing_energy_meV_per_atom": 4.9, "interaction_parameter_eV_per_shared_site": 0.178, "formation_energy_eV_per_atom": -0.299, "density_g_per_cm3": 4.01, "volume_Å3_per_atom": 20.16, "volume_above_vegards_law_percent": 0.0, "mean_nearest_neighbour_distances_Å": {"Zn–P": 2.37, "Mg–P": 2.48}}, "ground_state": {"method": "r²SCAN", "program": "dft", "energy_above_hull_meV_per_atom": 5}, "notes_on_the_results": {"notes": ["The bowing is of the gap from Γ to near k = (0.14, 0, 1), which is 1.89 eV in ZnGeP2 and 2.20 in MgGeP2.", "The structure is the supercell's average, in ZnGeP2's symmetry, and the atoms lie up to 0.14 Å from its sites. A learned potential took the relaxation's first steps, and DFT finished it."]}, "run_times": {"this_property": ["r²SCAN single point, 2 runs (8 atoms): 4 s (75 k-points, spin-polarised) and 7 s (245 k-points) on 4 vCPUs.", "r²SCAN relaxation (8 atoms, 75 k-points, 4 steps): 6 s on 4 vCPUs (AMD EPYC 9R45).", "r²SCAN single point with band energies, 2 runs (8 atoms, 75 k-points): 4 s (bands at 16 k-points) and 11 s (bands at 62 k-points) on 4 vCPUs (AMD EPYC).", "The learned potential PET-MAD, first guess at the structure, which DFT may not use (8 atoms): 10 s on 4 vCPUs (AMD EPYC).", "r²SCAN single point, 5 runs (8 atoms): from 5 s to 12 s (both of those: 128 k-points) on 4 vCPUs (AMD EPYC), summing to 35 s.", "r²SCAN relaxation, 2 runs (8 atoms, 5 steps): 5 s (32 k-points) and 6 s (75 k-points) on 4 vCPUs (AMD EPYC).", "r²SCAN relaxation (128 atoms, 2×2×2 k-mesh, 5 steps): 82 s on 16 vCPUs (AMD EPYC).", "r²SCAN single point with band energies, 4 runs (8 atoms): from 3 s (16 k-points, bands at 3 k-points) to 5 s (75 k-points, bands at 38 k-points) on 4 vCPUs (AMD EPYC), summing to 15 s.", "r²SCAN single point with band energies (128 atoms, 1 k-point, bands at 6 k-points): 47 s on 16 vCPUs (AMD EPYC).", "The learned potential PET-MAD, relaxations of the shaken end members, with the choice of their supercell (128 atoms): 58 s on 4 vCPUs (AMD EPYC).", "HSE06 single point with band energies, 4 runs (8 atoms, bands at 3 k-points): from 8 s (75 k-points) to 25 s (5×5×5 k-mesh) on 16 vCPUs, summing to 59 s.", "icet and the learned potential PET-MAD, search for a special quasirandom structure, and its relaxation to start DFT from (128 atoms): 50 s on 4 vCPUs (Intel Xeon).", "r²SCAN+SOC single point with band energies, 2 runs (8 atoms, 16 k-points, bands at 3 k-points): 5 s each on 4 vCPUs (AMD EPYC).", "HSE06 single point with unfolded bands (128 atoms, 1 k-point, bands at 3 k-points): 33 min on 32 vCPUs (Intel Xeon).", "Together these used 18 vCPU-hours.", "Its runs, timed or not, include those on its pure end members."]}}